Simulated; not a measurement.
{"formula": "Hf3Al3C5", "space_group": "P6_3/mmc", "property": "plasma frequency and Fermi velocity", "method": {"name": "r²SCAN", "program": "The DFT code and BoltzTraP2 26.3.1", "known_error": "In our tests on 28 metals, its plasma frequencies missed the measured ones by 13% in the median and were mostly too high, most of all in the magnets Fe and FeSn, at 1.7 and 2.6 times the measured."}, "notes": ["BoltzTraP2 interpolated the bands from 1120 irreducible k-points. The sums over the Fermi surface are at 300 K, without spin–orbit coupling. The plasma frequency is Drude's, unscreened. All electrons are taken to have one mean free path λ, which isn't calculated. Correlations that make electrons heavier are left out."], "values": {"plasma_frequency_eV": 3.63, "rms_fermi_velocity_1e5_m_per_s": 8.84, "resistivity_times_mean_free_path_1e-16_ohm_m2": 33.1, "lowest_plasma_frequency_eV": 0.48, "highest_plasma_frequency_eV": 4.43, "resistivity_times_mean_free_path_along_best_axis_1e-16_ohm_m2": 22.2, "resistivity_times_mean_free_path_along_worst_axis_1e-16_ohm_m2": null}, "structure": {"cell": {"a": 3.318, "c": 27.395}, "sites": [["Hf", "2a", 0, 0, 0], ["Hf", "4f", "1/3", "2/3", 0.5944], ["Al", "2b", 0, 0, 0.25], ["Al", "4f", "1/3", "2/3", 0.1765], ["C", "2c", "1/3", "2/3", 0.25], ["C", "4e", 0, 0, 0.1509], ["C", "4f", "1/3", "2/3", 0.0497]], "relaxed_in": "r²SCAN", "starting_structure": "a calculated one from the Materials Project"}, "ground_state": {"method": "r²SCAN", "program": "dft", "energy_above_hull_meV_per_atom": 0, "magnetic_order": "none"}, "notes_on_the_results": {"notes": ["The plasma frequency is 4.43 eV in the ab plane and 0.48 along c, with a root mean square of 3.63.", "The resistivity times λ is 22.2 × 10⁻¹⁶ Ω m² in the ab plane and 1900 along c, with a harmonic mean of 33.1. A product of over 999 isn't given as a value, since it is only rough, and the k-mesh's noise can make it far too low."]}, "run_times": {"this_property": ["r²SCAN single point with band energies, 9 runs (22 atoms, 288 k-points): from 19 s (bands at 48 k-points) to 2.4 min (bands at 1,120 k-points) on 16 vCPUs, summing to 9.2 min.", "BoltzTraP2, band interpolation and Boltzmann transport, 5 runs (22 atoms, 2 bands): from 4 s (48 irreducible k-points) to 15 s (1,120 irreducible k-points) on 4 vCPUs, summing to 34 s.", "Together these used 2.5 vCPU-hours."]}}